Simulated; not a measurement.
{"formula": "Sr2RhTaO6", "space_group": "I4/m", "property": "point defect", "of": {"defect": "Rh on Sr's site"}, "method": {"name": "r²SCAN supercell at one k-point, searched from several starting structures in PBEsol, corrected for its size, and set against HSE06's band edges", "program": "VASP 6.6.1, with our DFT code for the band edges and the permittivity, our DFT code for the search for higher spins, and pydefect 0.10.1 for the correction"}, "notes": ["Charges from +3 to −3 were calculated, in a supercell of 60 atoms whose images lie 9.7 Å apart. There, at one mean-value k-point, away from Γ, VASP relaxed 28 defect structures with PBEsol, and then, with r²SCAN, the best at each charge that the defect held. A relaxation stops, often at its first step in the second functional, once it is predicted to gain under 4 meV more in the first or 8 meV in the second, and that gain is counted. One that runs out of steps may have up to 50 meV left. The size correction (after Kumagai and Oba) uses a static permittivity of 18 to 21 by axis.", "O₂ is taken as no richer than at 1000 K and 1 bar, and all else is at 0 K.", "The remaining notes are on the crystal's structure and ground state.", "In our tests on compounds of Rh, Ir, Pd, Pt or Au with oxygen or a halogen, the gap in r²SCAN was typically 30 to 50% narrower than HSE06's, which may itself be too wide."], "caution": "Some of these results are doubtful; see the notes after them.", "values": {"host_band_gap_eV": 3.02, "stable_charges": [1, 0, -1, -2], "transition_levels": [{"charges": "+1/0", "above_valence_band_eV": 1.05, "below_conduction_band_eV": 1.97}, {"charges": "0/-1", "above_valence_band_eV": 2.15, "below_conduction_band_eV": 0.86}, {"charges": "-1/-2", "above_valence_band_eV": 2.77, "below_conduction_band_eV": 0.25}], "formation_energy_with_fermi_level_at_valence_band_top_eV": {"+1": 1.36, "0": 2.41, "-1": 4.57, "-2": 7.34, "-3": 10.56}, "formation_energy_with_fermi_level_in_mid_gap_eV": 2.41, "growth_for_these_energies": {"favours_the_defect": "most", "chemical_potentials_from_elements_at_0_K_eV": {"Rh": 0.0, "Sr": -5.43}, "in_equilibrium_with": ["elemental Rh", "solid Rh₂O₃ from the Materials Project", "solid Sr₂Ta₂O₇ from the Materials Project"]}, "opposite_growth": {"chemical_potentials_from_elements_at_0_K_eV": {"Rh": -1.23, "Sr": -5.06}, "in_equilibrium_with": ["O₂ gas at 1000 K and 1 bar", "solid Sr₅Ta₄O₁₅ from the Materials Project", "solid Sr₄RhTaO₈ (structure by analogy)"], "adds_to_formation_energy_eV": 1.6}, "unpaired_electrons": {"+1": 0, "0": 1, "-1": null, "-2": 1}, "capture_of_a_carrier": {"charge_before": 1, "captures": "electron", "zero_phonon_line_eV": 1.97, "relaxation_energy_eV": 1.0, "mean_phonon_energy_meV": 60, "huang_rhys_factor": null, "classical_barrier_to_nonradiative_capture_eV": 0.23, "emission_peak_if_radiative_eV": 0.97, "emission_width_at_300_K_eV": 0.64}}, "structure": {"cell": {"a": 5.593, "c": 8.001}, "sites": [["Sr", "4d", 0, 0.5, 0.25], ["Rh", "2a", 0, 0, 0], ["Ta", "2b", 0, 0, 0.5], ["O", "4e", 0, 0, 0.2534], ["O", "8h", 0.2157, 0.2913, 0]], "relaxed_in": "r²SCAN", "starting_structure": "a calculated one, made by putting other elements into a structure from the Materials Project or the Crystallography Open Database and relaxing it with the learned potential PET-OMat"}, "ground_state": {"method": "r²SCAN", "program": "our DFT code", "energy_above_hull_meV_per_atom": 0, "magnetic_order": "none"}, "notes_on_the_results": {"notes": ["Aligned by the mean electrostatic potential, HSE06's valence-band top lies 0.98 eV below r²SCAN's, and its conduction-band bottom 0.54 eV above r²SCAN's, whose gap is 1.50 eV with the supercell's settings. These values leave out spin–orbit coupling, which narrows the ground state's gap by 0.04 eV. Unless it is said below, a deep level stays put while those edges move, so its depth changes by that edge's shift.", "At a charge of +1, it has 5 O at 1.98 to 2.10 Å, where Sr had 12 O at 2.61 to 3.03 Å (of which 7 O are now 3.20 to 3.64 Å away), and lies 1.0 Å off the site. At a charge of 0, with one unpaired electron and 83% of the atoms' spin on one Rh, it has 5 O at 2.08 to 2.31 Å, where Sr had 12 O at 2.61 to 3.03 Å (of which 7 O are now 3.22 to 3.65 Å away), and lies 0.9 Å off the site. At a charge of −1, with two unpaired electrons and 87% of the atoms' spin on one Rh, it has 6 O at 2.33 to 3.18 Å and 1 Ta at 2.80 Å, where Sr had 12 O at 2.61 to 3.03 Å (of which 6 O are now 3.10 to 3.52 Å away), and lies 0.8 Å off the site. At a charge of −2, with one unpaired electron and 75% of the atoms' spin on one Rh, it has 5 O at 2.07 to 2.64 Å, where Sr had 12 O at 2.61 to 3.03 Å (of which 7 O are now 3.30 to 3.72 Å away), and lies 0.9 Å off the site.", "Where a closed shell's last filled and first empty orbitals lay close in energy and were at least partly localised, our DFT code relaxed it in r²SCAN both without spin and as a triplet. For the charge of +1, where they lay 0.80 eV apart, the triplet lies 0.21 eV higher than the closed shell. For the charge of −1, where they lay 0.86 eV apart, the triplet was then relaxed in VASP too, and there it lies 0.12 eV lower than the closed shell, and so takes its place. So the spin at −1 is unsure in r²SCAN. No state with opposed spins and no net moment was sought.", "At a charge of +1 the defect can capture an electron from the conduction-band bottom, which frees 1.97 eV. The atoms then move, and give 1.00 eV to phonons, so the emission peaks at 0.97 eV. Of that relaxation, 0.25 eV is the correction for the cell's size, mostly for the ions' polarisation beyond it. The motion and its forces are only those within the cell. By the forces that set off that motion, the phonons' mean energy is 60 meV, and so the Huang–Rhys factor is 17. That makes the band 0.58 eV wide at half its height in the cold, and 0.64 eV at 300 K. The two states' parabolas cross 0.23 eV up, which is the classical barrier to capture without light. Any error in HSE06's gap passes into these energies. Stiff modes rule the phonons' mean energy, and far softer ones may rule the atoms' motion, so that Huang–Rhys factor can't be trusted. This isn't the light of a transition within Rh's own d or f shells, which wasn't calculated. The electron is taken from its band's edge, though by this method it first traps itself in this crystal, by 0.18 eV, which would lower the zero-phonon line by as much. In our tests in GaN, this method's emission peaks were 0.15 to 0.9 eV too low.", "Where Rh has a partly filled d or f shell, its levels are less sure, since r²SCAN misplaces such a shell. That near the conduction-band bottom, and at so high a charge, (−1/−2) may not lie in the gap at all, given the error of the correction for the cell's size.", "At a charge of −3, where it isn't stable, the last carriers may be the band's own, which only so small a cell holds near the defect. The level (−1/−2) lies inside r²SCAN's own conduction band, and would leave the gap if it moved with that edge to HSE06's. By this method, the last electron at a charge of −2 is bound hardly more deeply, if at all, than one that traps itself in the perfect crystal, which gains 0.18 eV with its self-interaction avoided. So it may belong or pass to the host, and that charge may not be stable. Each charge's spin was chosen at a k-point that splits degenerate levels, and in PBEsol unless another came close there or a triplet was run as above, so a higher one may be the true one. Only the nearest neighbours are listed, so longer bonds may be left out. In such a compound of Rh and Ta, HSE06's gap may be too wide as well as too narrow, and the levels' depths err with it. The edges' error also passes into the formation energies of charged states, and of those with a shallow or localised carrier.", "Another form of this crystal is 1 meV per atom lower, so this one may be unstable to a distortion that this supercell can't hold."], "on_the_method": {"known_error": "This sort of defect wasn't checked systematically, but donors' levels deeper than 0.1 eV were 0.4 eV from measured ones on average, and anion vacancies' 0.6 eV; formation energies were 0.5 eV off for Schottky and Frenkel pairs, nearly all in halides, and a like calculation of neutral oxygen vacancies was 0.8 eV off."}}, "run_times": {"this_property": ["Our DFT code, HSE06 single point with band energies (10 atoms, 4×4×4 k-mesh, bands at 3 k-points): 24 s on 16 vCPUs (AMD EPYC).", "Our DFT code, r²SCAN single point with band energies (10 atoms, 6×6×6 k-mesh, bands at 4 k-points): 12 s on 4 vCPUs (AMD EPYC).", "Our DFT code, r²SCAN DFPT Γ-point phonons, permittivity and Born charges with their ground state (10 atoms, 5×5×5 k-mesh, further k-points of its own for the field's response): 26 s on 16 vCPUs (AMD EPYC).", "pydefect, finite-size charge corrections, 34 runs: 2 s each on 4 vCPUs (AMD EPYC), summing to 68 s.", "Our DFT code, r²SCAN relaxation of a supercell's atoms, to compare its spins, 4 runs (60 atoms, 1 k-point): from 99 s (2 steps) to 9.7 min (spin-polarised, 4 steps) on 4 vCPUs (Intel Xeon), summing to 22 min.", "Its runs, timed or not, include those on the perfect crystal, and any on an element, but not those behind its hull of competing phases."]}}